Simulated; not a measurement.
{"formula": "Cu2In2Te3S", "space_group": "C2", "property": "vacancy", "of": {"defect": "Cu vacancy", "charge": 0}, "method": {"name": "r²SCAN+rVV10 supercell, relaxed in a fixed cell", "program": "dft", "known_error": "In 25 pure metals the vacancy's energy was 0.3 eV from the measured one on average and up to 1.1 eV off, and five vacancies other than O's in compounds with a gap were 0.2 to 1.1 eV too low; no alloy or metallic compound was checked, and of magnetic compounds only two oxides, whose O vacancies were 0.3 and 0.9 eV too high."}, "notes": ["It is in a supercell of 64 atoms that repeats every 12.1 Å.", "In the compound the chemical potential of Cu is at most its element's, and wherever it is lower, the vacancy costs less by as much.", "This functional tends to spread holes that may really be localised, with a distortion and a deep level, and no starting structure was made to localise a single one.", "Only the neutral defect was calculated, though in a crystal with a gap a charged one may cost less.", "The values leave out spin–orbit coupling.", "The remaining notes are on the crystal's structure and ground state.", "r²SCAN+rVV10 puts Cu's and Ag's filled d levels too high, so such a compound's gap is typically 0.6 to 1.1 eV too narrow, and can close.", "With spin–orbit coupling a gap in r²SCAN+rVV10 is usually too narrow, so it needn't be nearer the real one than the gap without."], "caution": "Some of these results are doubtful; see the notes after them.", "values": {"formation_energy_with_its_atom_put_in_its_element_eV": 0.24, "the_same_with_no_atom_moved_eV": 0.41, "element_as": "fcc Cu (space group Fm-3m)", "change_of_net_moment_muB": null}, "structure": {"cell": {"a": 13.473, "b": 6.014, "c": 6.04, "beta": 116.6}, "sites": [["Cu", "4c", 0.1131, 0, 0.8351], ["In", "4c", 0.1203, 0.4564, 0.3844], ["Te", "2a", 0, 0.759, 0], ["Te", "4c", 0.2492, 0.7257, 0.7884], ["S", "2b", 0, 0.2036, 0.5]], "relaxed_in": "r²SCAN+rVV10", "starting_structure": "a calculated one from the Open Quantum Materials Database"}, "ground_state": {"method": "r²SCAN+rVV10", "program": "dft", "energy_above_hull_meV_per_atom": 20, "magnetic_order": "none"}, "notes_on_the_results": {"notes": ["Relaxing moves the nearest atoms: 1 S by 0.02 Å outwards; 3 Te by 0.11 Å inwards on average.", "It has no moment in this cell, where both spins share an odd number of electrons equally, though a lone vacancy would have at least one unpaired. The crystal's gap in r²SCAN+rVV10 is 0.43 eV, and the vacancy leaves 1.0 holes in the valence band or near it. Electrons or holes crowd the band of so small a cell, and an estimate of that, 0.13 eV, has been taken off the energy. Even so, the vacancy's energy can lie 0.5 eV from a lone one's.", "A learned potential (PET-OMat) gave DFT its first guess, and found no other low minimum by pushing the atoms around this vacancy. Four further starting structures for DFT had a new bond between two of the vacancy's anions. Those gave no clearly lower form."]}, "run_times": {"this_property": ["The learned potential PET-OMat, relaxations of a supercell with a vacancy (63 atoms, 1 defect position): 50 s on 16 vCPUs (AMD EPYC).", "r²SCAN+rVV10 relaxation in a fixed cell, 6 runs (8 k-points): from 94 s to 2.4 min (both of those: 63 atoms, 7 steps) on 16 vCPUs (Intel Xeon), summing to 12 min.", "r²SCAN+rVV10 single point, 6 runs (63 atoms): from 66 s (8 k-points, spin-polarised) to 2.5 min (3×3×3 k-mesh) on 16 vCPUs, summing to 12 min.", "r²SCAN+rVV10 single point, 2 runs (63 atoms, 8 k-points, spin-polarised): 5 to 6 s each on one H100 GPU.", "r²SCAN+rVV10 single point, 3 runs (63 atoms, 8 k-points, spin-polarised): 4.8 to 7.1 min each on 4 vCPUs (Intel Xeon), summing to 18 min.", "r²SCAN+rVV10 single point, 2 runs (8 atoms): 22 s (64 k-points) and 55 s (216 k-points) on 4 vCPUs (Intel Xeon).", "r²SCAN+rVV10 single point (63 atoms, 8 k-points): 38 s on 16 vCPUs (AMD EPYC).", "Together these used 8.0 vCPU-hours and 11 s of an H100.", "Its runs, timed or not, include those on the perfect crystal, but not any shared ones behind its element's energy."]}}